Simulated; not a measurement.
{"formula": "Ba3MgTaNbO9", "space_group": "P3m1", "property": "refractive index and optical absorption", "method": {"name": "r²SCAN by independent particles, moved to HSE06's gap, without excitons, local fields, phonons or spin–orbit coupling", "program": "dft", "known_error": "In our tests on 54 crystals with direct gaps over 1.2 eV, it missed the refractive index measured below the gap by 3% on average, while Abbe numbers were about a quarter too high, and absorption near the edge was often only half the measured."}, "notes": ["The onsets share the error of HSE06's gap. In our tests on 35 oxides of early transition metals to which it gave over 4 eV, HSE06's gap was always wider than the measured one, mostly an edge of absorption, by 1.0 eV on average.", "Coordinates of k are in the reciprocal axes of the conventional cell.", "The remaining notes are on the crystal's structure and ground state.", "In a wide-gap oxide of Ti, V, Nb, Ta, Mo or W, the gap in r²SCAN is typically 0 to 15% below the measured edge of absorption, by our tests."], "caution": "Some of these results are doubtful; see the notes after them.", "structure": {"cell": {"a": 5.783, "c": 7.101}, "sites": [["Ba", "1a", 0, 0, 0], ["Ba", "1b", "1/3", "2/3", 0.3362], ["Ba", "1c", "2/3", "1/3", 0.667], ["Mg", "1a", 0, 0, 0.5028], ["Ta", "1b", "1/3", "2/3", 0.8237], ["Nb", "1c", "2/3", "1/3", 0.1797], ["O", "3d", 0.1718, 0.8282, 0.6748], ["O", "3d", 0.4993, 0.5007, 0.9996], ["O", "3d", 0.8282, 0.1718, 0.3249]], "relaxed_in": "r²SCAN", "starting_structure": "a calculated one from the Materials Project"}, "values": {"refractive_index_at_long_wavelengths": 2.07, "electronic_permittivity": 4.27, "refractive_index_at_589_nm": 2.11, "refractive_index_at_589_nm_by_polarisation": {"across c": 2.12, "along c": 2.1}, "birefringence_at_long_wavelengths": 0.021, "birefringence_at_589_nm": 0.023, "abbe_number": 32, "onset_of_direct_absorption_at_1_per_μm_eV": 4.88, "onset_above_band_gap_eV": 0.36, "onset_of_direct_absorption_at_10_per_μm_eV": 5.16, "direct_absorption_at_589_nm_per_μm": 0, "efficiency_of_an_ideal_solar_cell_0.5_μm_thick_by_direct_absorption_percent": 0.0}, "ground_state": {"method": "r²SCAN", "program": "dft", "energy_above_hull_meV_per_atom": 0, "magnetic_order": "none"}, "notes_on_the_results": {"notes": ["Every transition is moved up by 1.01 eV, which makes the least direct gap 4.73 eV, as in HSE06. The band gap in HSE06 is 4.52 eV, and without phonons nothing is absorbed between the two.", "The transition across r²SCAN's least direct gap, at a point near k = (0, 0, 0.1), is forbidden or nearly so: its Kane energy 2|p|²/m is under 0.01 eV. The first transition at that point whose mean Kane energy is 1 eV or more lies 0.21 eV higher.", "The polarisations' onsets lie close together: their spread, from where one reaches 1 per μm to where all do, is 0.01 eV.", "Up to 12 eV, the mean ε₂, smoothed, has peaks of 5.1 at 6.0 eV, 5.4 at 7.1 eV and 6.2 at 9.9 eV.", "Spin–orbit coupling, which is left out, narrows the least direct gap by 0.08 eV, and may move the onsets by as much."]}, "run_times": {"this_property": ["HSE06 single point with band energies (15 atoms, 36 k-points, bands at 3 k-points): 19 s on 16 vCPUs (AMD EPYC).", "r²SCAN single point with independent-particle optics, 2 runs (15 atoms, 100 k-points): 20 s (1 k-point for the optics, 52 empty bands) and 12 min (70 empty bands) on 4 vCPUs (AMD EPYC).", "Together these used 53 vCPU-minutes."]}}